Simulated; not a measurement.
{"material": "amorphous Hf₀.₉Sc₀.₁O₁.₉₅ on GaP", "family": "amorphous insulators on silicon, germanium and other cubic channels", "design": {"channel": "GaP", "host": "Hf", "guest": "Sc", "share": 0.1, "nitrogen": 0}, "what": "one periodic stack of amorphous Hf₀.₉Sc₀.₁O₁.₉₅ and GaP(001), with two interfaces", "formula": "Ga48Hf36Sc4O90P40", "method": "A stack is periodic, with two abrupt interfaces on GaP(001), and has no native oxide, interlayer, hydrogen or fixed charge. Both of the channel's faces end in Ga. The insulator has just enough extra anions to take the electrons of the faces' cut bonds. The insulator was melted and quenched between the faces by the learned potential PET-MAD, with every mass set to 25 u, under restraints that keep the channel whole, its back bonds free of anions, the anions apart and the film unpolarised. Then r²SCAN relaxed it for up to about eight steps at one k-point, with the channel's inner planes held, and lined up the two sides by the potentials at their atoms. The insulator's edges are medians over 6 cells of the glass alone, which PET-MAD quenched and r²SCAN relaxed. They are from PBE0 with 1/ε∞ of exact exchange, in one snapshot of PET-MAD's zero-point and 300 K vibrations. The channel's edges are HSE06's at r²SCAN's lattice, with the valence edge raised as spin–orbit coupling raises r²SCAN's. The code is our DFT code, but for the channel's lattice and spin–orbit shift and the glass's ε∞, which are VASP's.", "check_against_measurements": {"summary": "This method failed its check, against internal photoemission from one group on 12 channels and photoemission from seven groups on silicon. Between channels, a change in the insulator's conduction edge over the channel's valence edge was 0.68 eV off (root mean square), where 0.5 was allowed and predicting no change gives 0.70. A change of insulator was 0.69 eV off for electrons, against 0.64, and 0.87 for holes, against 0.92. Without silica, both were about twice as far off as predicting no change. Against internal photoemission, the conduction edges of insulators other than silica lay 0.5 eV too low on silicon, on average, and 0.5 eV too high on germanium. Barriers for holes were 0.7 eV too high on average, and Al₂O₃'s and HfO₂'s on silicon 0.9 to 2.3 eV too high. Nine of the alloy channels weren't compared, SiGe among them. The channel's gap, which the barrier for electrons subtracts, is unchecked, as are the density, the permittivity and the bonds.", "properties": {}}, "caveats": ["The potential feels no long-range field, and it sets where the ions near the interface end up, and so the interface's dipole. Melting eight pairs again in r²SCAN moved their mean barriers by up to 0.7 eV, and the standard errors leave that out.", "A stack has a gap if r²SCAN gives it over 0.3 eV at its one k-point. The others are averaged in, and the mean is unsound if they are the majority.", "By our own rule, a cell is partly crystallised if its cations' strongest Bragg peak is over half a perfect crystal's. Glassy ones have 0.15 to 0.4 of it, and some lie between.", "The hybrid's gaps of these glasses can miss those of real films by about 2 eV either way. Silica's is 9.9 eV against a measured 8.9 (Afanas'ev and Stesmans, 2000)."], "this_stack": {"electron_barrier_ev": 1.407, "hole_barrier_ev": 2.42, "r2scan_gap_at_one_k_point_ev": 2.387}, "mean_of_all_stacks": {"electron_barrier_ev": 1.496, "hole_barrier_ev": 2.329, "percent_with_a_gap": 100.0}, "partly_crystallised": false, "strongest_bragg_peak_of_the_cations": 0.237, "mean_atom_of_the_channel_faces": {"bonds_to_insulator_anions": 2.188, "bonds_to_insulator_cations": 0.062, "bonds_along_the_face": 0.0, "share_with_under_four_bonds": 0.0}, "largest_force_left_ev_angstrom": 0.114, "quench_ps": 14.1, "structure_from_learned_potential": {"lattice_angstrom": [[10.9, 0.0, 0.0], [0.0, 10.9, 0.0], [0.0, 0.0, 29.478]], "sites_fractional": [["Ga", 0.0035, 0.0023, 0.4578], ["Ga", 0.2405, 0.2348, 0.4766], ["Ga", 0.014, 0.5074, 0.4563], ["Ga", 0.2316, 0.7307, 0.4699], ["Ga", 0.5299, 0.0169, 0.4646], ["Ga", 0.7481, 0.2219, 0.4625], ["Ga", 0.5262, 0.5134, 0.4618], ["Ga", 0.7437, 0.7337, 0.4566], ["P", 0.1324, 0.3664, 0.4165], ["P", 0.3802, 0.1293, 0.4217], ["P", 0.1336, 0.8711, 0.4176], ["P", 0.3798, 0.6306, 0.4207], ["P", 0.6384, 0.3726, 0.4188], ["P", 0.8754, 0.1181, 0.4126], ["P", 0.6281, 0.8751, 0.4147], ["P", 0.8819, 0.6265, 0.4129], ["Ga", 0.0038, 0.2527, 0.3694], ["Ga", 0.2578, 0.0045, 0.3721], ["Ga", 0.0053, 0.7554, 0.3687], ["Ga", 0.2531, 0.5004, 0.3721], ["Ga", 0.5008, 0.2516, 0.3723], ["Ga", 0.7489, 0.9962, 0.3675], ["Ga", 0.4974, 0.7517, 0.3704], ["Ga", 0.7524, 0.4989, 0.3692], ["P", 0.125, 0.125, 0.3235], ["P", 0.375, 0.375, 0.3235], ["P", 0.125, 0.625, 0.3235], ["P", 0.375, 0.875, 0.3235], ["P", 0.625, 0.125, 0.3235], ["P", 0.875, 0.375, 0.3235], ["P", 0.625, 0.625, 0.3235], ["P", 0.875, 0.875, 0.3235], ["Ga", 0.0, 0.0, 0.2773], ["Ga", 0.25, 0.25, 0.2773], ["Ga", 0.0, 0.5, 0.2773], ["Ga", 0.25, 0.75, 0.2773], ["Ga", 0.5, 0.0, 0.2773], ["Ga", 0.75, 0.25, 0.2773], ["Ga", 0.5, 0.5, 0.2773], ["Ga", 0.75, 0.75, 0.2773], ["P", 0.125, 0.375, 0.2311], ["P", 0.375, 0.125, 0.2311], ["P", 0.125, 0.875, 0.2311], ["P", 0.375, 0.625, 0.2311], ["P", 0.625, 0.375, 0.2311], ["P", 0.875, 0.125, 0.2311], ["P", 0.625, 0.875, 0.2311], ["P", 0.875, 0.625, 0.2311], ["Ga", 0.0, 0.25, 0.1849], ["Ga", 0.25, 0.0, 0.1849], ["Ga", 0.0, 0.75, 0.1849], ["Ga", 0.25, 0.5, 0.1849], ["Ga", 0.5, 0.25, 0.1849], ["Ga", 0.75, 0.0, 0.1849], ["Ga", 0.5, 0.75, 0.1849], ["Ga", 0.75, 0.5, 0.1849], ["P", 0.125, 0.125, 0.1387], ["P", 0.375, 0.375, 0.1387], ["P", 0.125, 0.625, 0.1387], ["P", 0.375, 0.875, 0.1387], ["P", 0.625, 0.125, 0.1387], ["P", 0.875, 0.375, 0.1387], ["P", 0.625, 0.625, 0.1387], ["P", 0.875, 0.875, 0.1387], ["Ga", 0.0017, 0.9999, 0.0887], ["Ga", 0.2452, 0.2516, 0.0892], ["Ga", 0.003, 0.4983, 0.0921], ["Ga", 0.2492, 0.7492, 0.0918], ["Ga", 0.5031, 0.9955, 0.0898], ["Ga", 0.7567, 0.2444, 0.0944], ["Ga", 0.4972, 0.5005, 0.0943], ["Ga", 0.748, 0.7553, 0.0902], ["P", 0.1239, 0.3827, 0.0425], ["P", 0.3781, 0.1253, 0.0418], ["P", 0.1331, 0.8712, 0.0388], ["P", 0.3649, 0.6127, 0.0483], ["P", 0.6314, 0.3762, 0.0527], ["P", 0.8719, 0.1262, 0.0425], ["P", 0.6172, 0.8632, 0.0403], ["P", 0.8846, 0.6322, 0.0453], ["Ga", 0.9728, 0.2835, 0.9994], ["Ga", 0.2902, 0.969, 0.9945], ["Ga", 0.0277, 0.7208, 0.9938], ["Ga", 0.2597, 0.5048, 0.9863], ["Ga", 0.5342, 0.2404, 0.005], ["Ga", 0.7323, 0.007, 0.9978], ["Ga", 0.4794, 0.7149, 0.9941], ["Ga", 0.7479, 0.5082, 0.0075], ["O", 0.761, 0.9745, 0.8517], ["O", 0.2478, 0.8113, 0.5259], ["O", 0.0795, 0.8927, 0.5926], ["O", 0.0917, 0.3328, 0.6763], ["O", 0.5094, 0.9086, 0.512], ["O", 0.3202, 0.1275, 0.5216], ["Hf", 0.8474, 0.1281, 0.829], ["O", 0.1016, 0.1219, 0.4892], ["O", 0.3191, 0.9713, 0.5875], ["O", 0.9759, 0.7544, 0.9346], ["Hf", 0.3554, 0.1038, 0.6832], ["O", 0.35, 0.4539, 0.7874], ["O", 0.2365, 0.5257, 0.689], ["O", 0.1289, 0.6047, 0.488], ["O", 0.7306, 0.2297, 0.6428], ["O", 0.932, 0.2886, 0.847], ["O", 0.6966, 0.5359, 0.6679], ["O", 0.8442, 0.3905, 0.9745], ["O", 0.6152, 0.3366, 0.7066], ["Hf", 0.9848, 0.7475, 0.7729], ["O", 0.994, 0.9284, 0.515], ["O", 0.5437, 0.33, 0.9497], ["O", 0.1151, 0.1196, 0.5807], ["O", 0.4997, 0.0562, 0.6407], ["Hf", 0.6105, 0.8609, 0.8503], ["O", 0.8214, 0.6655, 0.7312], ["O", 0.6472, 0.7059, 0.8032], ["Hf", 0.0975, 0.6435, 0.8953], ["O", 0.3969, 0.5847, 0.952], ["Hf", 0.0159, 0.0365, 0.6334], ["O", 0.293, 0.7623, 0.6535], ["Hf", 0.1758, 0.987, 0.5391], ["O", 0.0468, 0.3738, 0.593], ["O", 0.0145, 0.2517, 0.9376], ["Hf", 0.3447, 0.887, 0.8947], ["O", 0.158, 0.0729, 0.6759], ["O", 0.9512, 0.7279, 0.8442], ["O", 0.3248, 0.292, 0.7013], ["O", 0.1756, 0.2688, 0.8544], ["O", 0.3885, 0.8475, 0.9638], ["Hf", 0.0181, 0.2442, 0.5437], ["O", 0.5694, 0.931, 0.7868], ["O", 0.8211, 0.9613, 0.9488], ["O", 0.8453, 0.2298, 0.5153], ["O", 0.9298, 0.1454, 0.6865], ["O", 0.571, 0.243, 0.5771], ["Hf", 0.4364, 0.5008, 0.5626], ["O", 0.6705, 0.7846, 0.681], ["Hf", 0.0759, 0.5099, 0.7164], ["Hf", 0.9131, 0.8232, 0.5671], ["Hf", 0.63, 0.3844, 0.631], ["O", 0.784, 0.7968, 0.5136], ["O", 0.9076, 0.166, 0.5977], ["Hf", 0.7398, 0.1851, 0.7131], ["O", 0.6292, 0.6021, 0.9751], ["O", 0.3027, 0.9944, 0.8386], ["Hf", 0.4566, 0.334, 0.7477], ["O", 0.3505, 0.946, 0.7212], ["Hf", 0.9194, 0.3286, 0.6456], ["O", 0.6138, 0.1142, 0.9729], ["Hf", 0.7951, 0.5469, 0.5512], ["Hf", 0.2588, 0.7854, 0.719], ["Hf", 0.7347, 0.4863, 0.7382], ["Hf", 0.8176, 0.6703, 0.6599], ["Sc", 0.1024, 0.515, 0.5498], ["O", 0.2475, 0.0352, 0.9371], ["O", 0.4506, 0.7591, 0.8576], ["Hf", 0.8832, 0.8821, 0.8961], ["O", 0.4863, 0.1456, 0.7297], ["Hf", 0.6086, 0.7959, 0.5465], ["O", 0.6502, 0.6178, 0.4928], ["Hf", 0.2602, 0.3929, 0.6442], ["Hf", 0.7998, 0.6048, 0.8523], ["Hf", 0.3448, 0.3583, 0.8472], ["Sc", 0.5642, 0.1593, 0.9087], ["Hf", 0.6487, 0.9377, 0.6421], ["O", 0.6398, 0.122, 0.4935], ["O", 0.4402, 0.239, 0.8063], ["O", 0.6189, 0.4942, 0.5712], ["O", 0.2577, 0.3579, 0.9536], ["O", 0.5646, 0.4961, 0.7642], ["O", 0.2586, 0.5207, 0.5873], ["O", 0.9512, 0.5072, 0.8798], ["O", 0.8579, 0.8803, 0.768], ["O", 0.4515, 0.6785, 0.5511], ["O", 0.7364, 0.2124, 0.8854], ["O", 0.0809, 0.7081, 0.7144], ["Hf", 0.0872, 0.1921, 0.7287], ["O", 0.9929, 0.1149, 0.7808], ["O", 0.318, 0.2164, 0.6203], ["O", 0.1593, 0.3453, 0.5173], ["O", 0.9648, 0.6475, 0.568], ["O", 0.7182, 0.4823, 0.8948], ["O", 0.4292, 0.4294, 0.5026], ["O", 0.9971, 0.0076, 0.8615], ["O", 0.1331, 0.6042, 0.9621], ["O", 0.1991, 0.7847, 0.8821], ["O", 0.7401, 0.1808, 0.7797], ["O", 0.0932, 0.3548, 0.7622], ["Sc", 0.4178, 0.0506, 0.7831], ["O", 0.9486, 0.5333, 0.6651], ["Hf", 0.1328, 0.0145, 0.8131], ["O", 0.6991, 0.0045, 0.7044], ["Hf", 0.852, 0.3457, 0.9067], ["O", 0.7337, 0.7573, 0.8865], ["O", 0.4467, 0.426, 0.6288], ["O", 0.7051, 0.9699, 0.5765], ["O", 0.7521, 0.7028, 0.5922], ["O", 0.8759, 0.8848, 0.6342], ["Hf", 0.0574, 0.4141, 0.826], ["Hf", 0.5428, 0.4972, 0.9273], ["Hf", 0.4227, 0.1307, 0.5788], ["O", 0.9254, 0.4679, 0.51], ["O", 0.371, 0.7013, 0.7595], ["O", 0.5242, 0.8308, 0.6072], ["O", 0.1315, 0.8629, 0.7761], ["O", 0.0432, 0.5691, 0.783], ["O", 0.3885, 0.2261, 0.8941], ["O", 0.2284, 0.1163, 0.7644], ["Hf", 0.3436, 0.7936, 0.5922], ["O", 0.5158, 0.9847, 0.8877], ["O", 0.1913, 0.5053, 0.8613], ["Sc", 0.7306, 0.1546, 0.5638], ["O", 0.8504, 0.3537, 0.7134], ["Hf", 0.205, 0.2157, 0.9208], ["Hf", 0.6963, 0.8404, 0.7468], ["Hf", 0.4645, 0.6115, 0.8051], ["O", 0.8094, 0.4946, 0.7996], ["O", 0.4707, 0.4931, 0.8631], ["O", 0.8101, 0.4175, 0.5987]]}, "structure_after_r2scan": {"lattice_angstrom": [[10.9, 0.0, 0.0], [0.0, 10.9, 0.0], [0.0, 0.0, 29.478]], "sites_fractional": [["Ga", 0.9963, 0.0074, 0.4592], ["Ga", 0.2341, 0.2401, 0.478], ["Ga", 0.0102, 0.5079, 0.4578], ["Ga", 0.224, 0.7359, 0.4714], ["Ga", 0.5267, 0.0194, 0.4673], ["Ga", 0.7441, 0.2243, 0.4637], ["Ga", 0.5183, 0.5111, 0.4618], ["Ga", 0.7386, 0.7351, 0.4565], ["P", 0.1287, 0.3671, 0.4175], ["P", 0.3775, 0.1308, 0.4231], ["P", 0.129, 0.8758, 0.4187], ["P", 0.3745, 0.6328, 0.4215], ["P", 0.6355, 0.3737, 0.4191], ["P", 0.8705, 0.1211, 0.4129], ["P", 0.6221, 0.8764, 0.4158], ["P", 0.8788, 0.6273, 0.4138], ["Ga", 0.0024, 0.2517, 0.3695], ["Ga", 0.2574, 0.0048, 0.3725], ["Ga", 0.0046, 0.7555, 0.3693], ["Ga", 0.2515, 0.5001, 0.3724], ["Ga", 0.4993, 0.2501, 0.3725], ["Ga", 0.7469, 0.9953, 0.368], ["Ga", 0.4953, 0.7504, 0.3705], ["Ga", 0.7513, 0.4987, 0.3694], ["P", 0.125, 0.125, 0.3235], ["P", 0.375, 0.375, 0.3235], ["P", 0.125, 0.625, 0.3235], ["P", 0.375, 0.875, 0.3235], ["P", 0.625, 0.125, 0.3235], ["P", 0.875, 0.375, 0.3235], ["P", 0.625, 0.625, 0.3235], ["P", 0.875, 0.875, 0.3235], ["Ga", 0.0, 0.0, 0.2773], ["Ga", 0.25, 0.25, 0.2773], ["Ga", 0.0, 0.5, 0.2773], ["Ga", 0.25, 0.75, 0.2773], ["Ga", 0.5, 0.0, 0.2773], ["Ga", 0.75, 0.25, 0.2773], ["Ga", 0.5, 0.5, 0.2773], ["Ga", 0.75, 0.75, 0.2773], ["P", 0.125, 0.375, 0.2311], ["P", 0.375, 0.125, 0.2311], ["P", 0.125, 0.875, 0.2311], ["P", 0.375, 0.625, 0.2311], ["P", 0.625, 0.375, 0.2311], ["P", 0.875, 0.125, 0.2311], ["P", 0.625, 0.875, 0.2311], ["P", 0.875, 0.625, 0.2311], ["Ga", 0.0, 0.25, 0.1849], ["Ga", 0.25, 0.0, 0.1849], ["Ga", 0.0, 0.75, 0.1849], ["Ga", 0.25, 0.5, 0.1849], ["Ga", 0.5, 0.25, 0.1849], ["Ga", 0.75, 0.0, 0.1849], ["Ga", 0.5, 0.75, 0.1849], ["Ga", 0.75, 0.5, 0.1849], ["P", 0.125, 0.125, 0.1387], ["P", 0.375, 0.375, 0.1387], ["P", 0.125, 0.625, 0.1387], ["P", 0.375, 0.875, 0.1387], ["P", 0.625, 0.125, 0.1387], ["P", 0.875, 0.375, 0.1387], ["P", 0.625, 0.625, 0.1387], ["P", 0.875, 0.875, 0.1387], ["Ga", 0.0008, 0.0003, 0.0889], ["Ga", 0.2444, 0.2525, 0.0897], ["Ga", 0.0018, 0.4993, 0.0922], ["Ga", 0.2472, 0.7509, 0.0918], ["Ga", 0.5022, 0.9962, 0.09], ["Ga", 0.7558, 0.2453, 0.0942], ["Ga", 0.4961, 0.5015, 0.0946], ["Ga", 0.7468, 0.756, 0.0903], ["P", 0.1243, 0.3846, 0.0431], ["P", 0.3765, 0.1264, 0.0429], ["P", 0.1297, 0.8723, 0.039], ["P", 0.3641, 0.6146, 0.0488], ["P", 0.6298, 0.3777, 0.0532], ["P", 0.8713, 0.1268, 0.0426], ["P", 0.6151, 0.8639, 0.0402], ["P", 0.8822, 0.6325, 0.0458], ["Ga", 0.9729, 0.2849, 0.0004], ["Ga", 0.2872, 0.9719, 0.9956], ["Ga", 0.0217, 0.7231, 0.9937], ["Ga", 0.2581, 0.51, 0.9869], ["Ga", 0.5306, 0.2428, 0.0057], ["Ga", 0.7296, 0.0091, 0.9983], ["Ga", 0.4767, 0.7168, 0.9938], ["Ga", 0.7454, 0.5087, 0.0075], ["O", 0.7508, 0.9809, 0.8533], ["O", 0.2327, 0.8159, 0.5283], ["O", 0.0548, 0.9041, 0.5943], ["O", 0.0747, 0.3333, 0.6775], ["O", 0.502, 0.9238, 0.5185], ["O", 0.3086, 0.1264, 0.5221], ["Hf", 0.8399, 0.1323, 0.8292], ["O", 0.0906, 0.1291, 0.4915], ["O", 0.3031, 0.9725, 0.5904], ["O", 0.9633, 0.7528, 0.935], ["Hf", 0.3468, 0.1055, 0.6801], ["O", 0.3348, 0.4576, 0.7872], ["O", 0.2225, 0.5213, 0.6874], ["O", 0.1229, 0.6083, 0.4889], ["O", 0.7224, 0.2425, 0.6437], ["O", 0.9286, 0.2932, 0.8468], ["O", 0.686, 0.5389, 0.6669], ["O", 0.8445, 0.39, 0.9763], ["O", 0.6019, 0.3418, 0.7072], ["Hf", 0.9705, 0.7477, 0.7729], ["O", 0.9815, 0.9331, 0.5159], ["O", 0.5394, 0.3337, 0.9509], ["O", 0.1063, 0.1278, 0.5826], ["O", 0.4936, 0.0531, 0.639], ["Hf", 0.5998, 0.8677, 0.8482], ["O", 0.8115, 0.6694, 0.7303], ["O", 0.6175, 0.7224, 0.7974], ["Hf", 0.094, 0.6503, 0.8959], ["O", 0.3951, 0.5887, 0.9523], ["Hf", 0.0057, 0.0482, 0.6348], ["O", 0.2803, 0.7666, 0.6537], ["Hf", 0.1613, 0.9923, 0.541], ["O", 0.0486, 0.3829, 0.5961], ["O", 0.0154, 0.2545, 0.9385], ["Hf", 0.3398, 0.894, 0.8955], ["O", 0.1471, 0.0766, 0.6768], ["O", 0.9482, 0.7305, 0.8453], ["O", 0.3041, 0.2905, 0.6994], ["O", 0.1746, 0.2789, 0.8561], ["O", 0.3836, 0.8506, 0.965], ["Hf", 0.0128, 0.2547, 0.5448], ["O", 0.5598, 0.9488, 0.7868], ["O", 0.8164, 0.9613, 0.9491], ["O", 0.8401, 0.235, 0.5166], ["O", 0.9156, 0.1472, 0.689], ["O", 0.5627, 0.2437, 0.5778], ["Hf", 0.4221, 0.5004, 0.5615], ["O", 0.6514, 0.7833, 0.6821], ["Hf", 0.0636, 0.5098, 0.7166], ["Hf", 0.8899, 0.835, 0.568], ["Hf", 0.6147, 0.3922, 0.6305], ["O", 0.7684, 0.8034, 0.5131], ["O", 0.9013, 0.1801, 0.5998], ["Hf", 0.7275, 0.1895, 0.713], ["O", 0.6255, 0.6022, 0.9758], ["O", 0.2941, 0.0005, 0.8395], ["Hf", 0.4376, 0.3422, 0.7444], ["O", 0.3382, 0.9522, 0.7211], ["Hf", 0.9043, 0.3411, 0.6464], ["O", 0.6104, 0.1162, 0.9742], ["Hf", 0.7838, 0.5518, 0.5499], ["Hf", 0.2435, 0.7925, 0.7188], ["Hf", 0.7177, 0.4944, 0.7372], ["Hf", 0.8084, 0.6786, 0.6594], ["Sc", 0.0899, 0.5287, 0.5515], ["O", 0.2463, 0.0429, 0.939], ["O", 0.4408, 0.7658, 0.8589], ["Hf", 0.8741, 0.8842, 0.8954], ["O", 0.4722, 0.1525, 0.7271], ["Hf", 0.5922, 0.7851, 0.5443], ["O", 0.6436, 0.6176, 0.4936], ["Hf", 0.2386, 0.3919, 0.6409], ["Hf", 0.7999, 0.6031, 0.8561], ["Hf", 0.3454, 0.3614, 0.8463], ["Sc", 0.5628, 0.1615, 0.9097], ["Hf", 0.6411, 0.9326, 0.6414], ["O", 0.6365, 0.1256, 0.4953], ["O", 0.4343, 0.2467, 0.8035], ["O", 0.6042, 0.5018, 0.5717], ["O", 0.2581, 0.3616, 0.9552], ["O", 0.5437, 0.5069, 0.7601], ["O", 0.248, 0.5332, 0.5874], ["O", 0.9501, 0.5072, 0.8813], ["O", 0.8419, 0.8801, 0.7707], ["O", 0.4347, 0.6784, 0.5474], ["O", 0.7352, 0.2151, 0.887], ["O", 0.0702, 0.7075, 0.7155], ["Hf", 0.0781, 0.1948, 0.7299], ["O", 0.9845, 0.1166, 0.782], ["O", 0.3134, 0.2165, 0.6182], ["O", 0.1557, 0.3522, 0.5194], ["O", 0.9459, 0.6565, 0.5681], ["O", 0.7189, 0.4825, 0.899], ["O", 0.4226, 0.4252, 0.5022], ["O", 0.9883, 0.0103, 0.8626], ["O", 0.1313, 0.6108, 0.9631], ["O", 0.1895, 0.7966, 0.885], ["O", 0.7337, 0.1834, 0.7796], ["O", 0.088, 0.3566, 0.763], ["Sc", 0.4044, 0.0588, 0.7815], ["O", 0.9375, 0.5374, 0.6648], ["Hf", 0.123, 0.0145, 0.8139], ["O", 0.6858, 0.0089, 0.7026], ["Hf", 0.8531, 0.3455, 0.908], ["O", 0.7237, 0.7584, 0.8829], ["O", 0.4307, 0.426, 0.6277], ["O", 0.7216, 0.9751, 0.5803], ["O", 0.7328, 0.7071, 0.591], ["O", 0.8595, 0.8663, 0.6401], ["Hf", 0.0574, 0.4176, 0.8267], ["Hf", 0.5395, 0.4989, 0.9271], ["Hf", 0.4177, 0.1262, 0.577], ["O", 0.9227, 0.4695, 0.512], ["O", 0.3483, 0.7076, 0.761], ["O", 0.5143, 0.829, 0.6051], ["O", 0.1168, 0.8651, 0.7763], ["O", 0.0232, 0.5672, 0.7835], ["O", 0.3886, 0.2304, 0.8935], ["O", 0.2172, 0.1194, 0.7666], ["Hf", 0.3328, 0.7946, 0.5922], ["O", 0.5104, 0.9889, 0.889], ["O", 0.1875, 0.5171, 0.8613], ["Sc", 0.7268, 0.1614, 0.5655], ["O", 0.8379, 0.3619, 0.715], ["Hf", 0.2053, 0.2217, 0.9215], ["Hf", 0.6808, 0.8487, 0.7463], ["Hf", 0.4514, 0.6194, 0.8041], ["O", 0.7785, 0.5095, 0.8014], ["O", 0.4692, 0.4981, 0.8622], ["O", 0.8005, 0.4228, 0.5964]]}, "definitions": "The barrier for holes is the channel's valence edge less the insulator's, and that for electrons is the insulator's conduction edge less the channel's. By our own rule, the glass's valence edge passes over one filled level for every 20 anions, which in oxides usually puts it 0.2 to 0.7 eV under the highest, and with nitrogen can put it further. Its conduction edge passes over up to as many empty levels that are spread over fewer than ten atoms.", "run_times": ["r²SCAN and HSE06 on the channel's crystal in our DFT code (8 atoms): 15 s on 16 vCPUs (AMD EPYC).", "melt, quench and vibrations of the glass with PET-MAD, 6 runs (106 atoms): 2,211 to 2,326 s each on 4 vCPUs (AMD EPYC).", "r²SCAN relaxation of the glass in our DFT code, 6 runs (106 atoms): 157 to 809 s each on 16 vCPUs (AMD EPYC, Intel Xeon).", "levels of the glass in our DFT code, once with HSE06 and twice with dielectric-dependent PBE0, 6 runs (106 atoms): 526 to 819 s each on 16 vCPUs (AMD EPYC, Intel Xeon).", "melt and quench of the insulator on the channel with PET-MAD, 10 runs (218 atoms): 744 to 1,340 s each on 16 vCPUs (AMD EPYC, Intel Xeon).", "r²SCAN relaxation of the stack in our DFT code, 10 runs (218 atoms): 202 to 871 s each on 16 vCPUs (AMD EPYC, Intel Xeon)."]}